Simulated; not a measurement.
{"formula": "PaF5", "space_group": "I4/m", "property": "refractive index and optical absorption", "method": {"name": "r²SCAN with spin–orbit coupling, by independent particles, with the shift that would give HSE06's gap without the coupling, and without excitons, local fields or phonons", "program": "dft", "known_error": "In our tests it missed 15 measured gaps of compounds of Tl, Pb or Bi by 0.4 eV on average, mostly too low, and eight refractive indices were 4% too high."}, "notes": ["Each transition is smeared by 0.1 eV, which limits how well an onset is placed.", "The remaining notes are on the crystal's structure and ground state.", "Few compounds of Pa have been made, so a missing competing phase is likelier than usual.", "Where empty 5f levels set the gap, that in r²SCAN+rVV10 can be far narrower than a hybrid functional's, and we haven't tested it against measurement.", "With spin–orbit coupling a gap in r²SCAN+rVV10 is usually too narrow, so it needn't be nearer the real one than the gap without."], "caution": "The crystal's structure or ground state is in some doubt; see the notes after the results.", "values": {"refractive_index_at_long_wavelengths": 1.57, "electronic_permittivity": 2.46, "refractive_index_at_589_nm": 1.58, "refractive_index_at_589_nm_by_polarisation": {"across c": 1.61, "along c": 1.52}, "birefringence_at_long_wavelengths": 0.089, "birefringence_at_589_nm": 0.093, "abbe_number": 67, "onset_of_direct_absorption_at_1_per_μm_eV": 6.38, "onset_above_band_gap_eV": 0.19, "onset_of_direct_absorption_at_10_per_μm_eV": 7.5, "direct_absorption_at_589_nm_per_μm": 0, "efficiency_of_an_ideal_solar_cell_0.5_μm_thick_by_direct_absorption_percent": 0.0}, "structure": {"cell": {"a": 6.327, "c": 4.507}, "sites": [["Pa", "2a", 0, 0, 0], ["F", "2b", 0, 0, 0.5], ["F", "8h", 0.1189, 0.3008, 0]], "relaxed_in": "r²SCAN+rVV10", "starting_structure": "a calculated one, made by putting other elements into a structure from the Materials Project or the Crystallography Open Database and relaxing it with the learned potential PET-OMat"}, "ground_state": {"method": "r²SCAN+rVV10", "program": "dft", "energy_above_hull_meV_per_atom": 63, "magnetic_order": "none"}, "notes_on_the_results": {"notes": ["Every transition is moved up by 1.90 eV, which without the coupling would make the least direct gap 6.61 eV, as in HSE06. The coupling narrows r²SCAN's least direct gap by 0.36 eV, to 4.35 eV, which the shift makes 6.25 eV. It narrows r²SCAN's band gap by 0.38 eV, and the same change turns the 6.57 eV in HSE06 into 6.19 eV.", "The polarisations' onsets lie close together: their spread, from where one reaches 1 per μm to where all do, is 0.07 eV.", "Up to 13 eV, the mean ε₂, smoothed by 0.1 eV, has 5 peaks, of which the lowest in energy and the most prominent are 1.8 at 8.5 eV, 1.8 at 9.4 eV, 3.3 at 10.5 eV and 2.5 at 11.8 eV.", "Without the coupling, by the same functional and shift, absorption would reach 1 per μm at 6.74 eV, which is 0.17 eV above its band gap of 6.57 eV; the spread between polarisations would be 0.16 eV; the index at 589 nm would be 1.59; the Abbe number would be 65.5; a film's efficiency would be 0.0%.", "Local fields would lower the index and the absorption most for light polarised perpendicular to its chains. r²SCAN misplaces the f levels of Pa, so the transitions from or to them are unreliable.", "The remaining notes are on the crystal's structure and ground state.", "The crystal lies 63 meV per atom above another structure of this formula, one from our own calculations in space group I-42d."]}, "run_times": {"this_property": ["r²SCAN single point, 2 runs (6 atoms): 3 s (96 k-points) and 6 s (500 k-points) on 4 vCPUs (AMD EPYC).", "r²SCAN single point with band energies, 2 runs (6 atoms, 96 k-points): 5 s (bands at 24 k-points) and 7 s (bands at 108 k-points) on 4 vCPUs (AMD EPYC).", "HSE06 single point with band energies (6 atoms, 4×4×4 k-mesh, bands at 1 k-point): 11 s on 16 vCPUs (AMD EPYC).", "r²SCAN+SOC single point with band energies (6 atoms, 96 k-points, with a search for the band edges over many further k-points): 5 s on 16 vCPUs (AMD EPYC).", "r²SCAN+SOC single point with independent-particle optics (6 atoms, 6×6×6 k-mesh, 30×30×30 k-mesh for the optics, 64 empty bands): 13 min on 32 vCPUs (AMD EPYC).", "r²SCAN single point with independent-particle optics (6 atoms, 6×6×6 k-mesh, 30×30×30 k-mesh for the optics, 56 bands): 74 s on 16 vCPUs (AMD EPYC).", "r²SCAN single point with independent-particle optics (6 atoms, 192 k-points, 48-point k-mesh for the optics, 56 bands, k·p interpolation between the k-points): 20 s on 4 vCPUs (AMD EPYC).", "Together these used 7.4 vCPU-hours."]}}